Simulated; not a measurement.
{"formula": "HfAl3", "space_group": "I4/mmm", "property": "plasma frequency and Fermi velocity", "method": {"name": "r²SCAN", "program": "Our DFT code and BoltzTraP2 26.3.1", "known_error": "In our tests on 28 metals, its plasma frequencies missed the measured ones by 13% in the median and were mostly too high, most of all in the magnets Fe and FeSn, at 1.7 and 2.6 times the measured."}, "notes": ["BoltzTraP2 interpolated the bands from 157 irreducible k-points. The sums over the Fermi surface are at 300 K, without spin–orbit coupling. The plasma frequency is Drude's, unscreened. All electrons are taken to have one mean free path λ, which isn't calculated. Correlations that make electrons heavier are left out."], "caution": "The crystal's structure or ground state is in some doubt; see the notes after the results.", "values": {"plasma_frequency_eV": 4.66, "rms_fermi_velocity_1e5_m_per_s": 7.3, "resistivity_times_mean_free_path_1e-16_ohm_m2": 17.8, "lowest_plasma_frequency_eV": 3.67, "highest_plasma_frequency_eV": 5.08, "resistivity_times_mean_free_path_along_best_axis_1e-16_ohm_m2": 15.0, "resistivity_times_mean_free_path_along_worst_axis_1e-16_ohm_m2": 28.9}, "structure": {"cell": {"a": 3.975, "c": 17.073}, "sites": [["Hf", "4e", 0, 0, 0.1193], ["Al", "4c", 0, 0.5, 0], ["Al", "4d", 0, 0.5, 0.25], ["Al", "4e", 0, 0, 0.375]], "relaxed_in": "r²SCAN", "starting_structure": "a calculated one from the Materials Project"}, "ground_state": {"method": "r²SCAN", "program": "our DFT code", "energy_above_hull_meV_per_atom": 0, "magnetic_order": "none"}, "notes_on_the_results": {"notes": ["The plasma frequency is 5.08 eV in the ab plane and 3.67 along c, with a root mean square of 4.66.", "The resistivity times λ is 15.0 × 10⁻¹⁶ Ω m² in the ab plane and 28.9 along c, with a harmonic mean of 17.8.", "The remaining notes are on the crystal's structure and ground state.", "Only estimates put some other structures of this formula higher, so one may still be lower. They rest partly on a stored DFT result in ABINIT's r²SCAN, shifted by a fit to the scale of our DFT code's r²SCAN, and partly on a structure that a learned potential relaxed, and DFT didn't."]}, "run_times": {"this_property": ["Our DFT code, r²SCAN single point with band energies, 2 runs (8 atoms, 400 k-points): 10 s (bands at 65 k-points) and 13 s (bands at 157 k-points) on 4 vCPUs (AMD EPYC).", "Our DFT code, r²SCAN single point with band energies (8 atoms, 400 k-points, bands at 320 k-points): 6 s on 16 vCPUs (AMD EPYC).", "BoltzTraP2, band interpolation and Boltzmann transport, 2 runs (8 atoms, 5 bands): 7 s (157 irreducible k-points) and 8 s (65 irreducible k-points) on 4 vCPUs (AMD EPYC).", "Together these used 4.1 vCPU-minutes."]}}